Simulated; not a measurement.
{"material": "amorphous Be₀.₇Hf₀.₃O₁.₃ on 4H-SiC", "family": "amorphous insulators on GaN and silicon carbide", "design": {"channel": "4H-SiC", "host": "Be", "guest": "Hf", "share": 0.3, "nitrogen": 0}, "what": "one cell of amorphous Be₀.₇Hf₀.₃O₁.₃", "formula": "Be38Hf16O70", "method": "Quenched from the melt with the learned potential PET-MAD, which also gave the vibrations, and relaxed with its cell in r²SCAN (our DFT code). The gap with vibrations is from one snapshot, so its difference from the gap at rest is noisy. A gap is at Γ. It passes over one filled level for every 20 anions, and up to as many empty ones that are spread over fewer than ten atoms. The optical permittivity is from r²SCAN in VASP.", "check_against_measurements": {"summary": "Barriers for holes were compared with 18 photoemission values from three groups, mostly of simple oxides on GaN. A change of insulator within one group's values was 0.63 eV off, against 1.03 eV for predicting no change, but among the metal oxides alone it was hardly better than predicting no change. Barriers for electrons failed the same check (1.6 eV off, no better than no change), and oxynitrides, the interface's own dipole and the other properties are unchecked.", "properties": {"barrier for holes": {"bar": "missed, with an error in a change of 0.63 eV, where 0.5 was allowed and predicting no change gives 1.03", "least_change_taken_as_resolved": "0.65 eV"}}, "failed": {"barrier for electrons": "an error in a change of 1.63 eV, against a bar of 0.50 and 1.60 for predicting no change"}}, "known_limit": "Against 12 measured cases on GaN and SiC, ten of this method's conduction edges were within about 0.8 eV, as often high as low. MgO's was about 3 eV too low, and that of an oxide of Al and Ti 1.5 eV too high. So a change in the barrier for electrons between insulators was no better than predicting none.", "caveats": ["By our own rule, a cell is partly crystallised if its cations' strongest Bragg peak is over half a perfect crystal's. Glassy ones have 0.15 to 0.4 of it, and some lie between.", "The hybrid's gaps of these glasses can miss those of real films by about 2 eV either way. Silica's is 9.9 eV against a measured 8.9 (Afanas'ev and Stesmans, 2000), and MgO's barriers on GaN are 2.3 eV for holes and 0.1 for electrons, against a measured 1.2 and 2.8 (Supardan and colleagues, 2019)."], "quench_ps": 15.0, "partly_crystallised": false, "density_g_cm3": 5.404, "optical_permittivity_zz": 3.2, "gap_ev": {"r2scan": 4.994, "hse06": 6.131, "dielectric_dependent_pbe0": 7.5, "dielectric_dependent_pbe0_with_vibrations": 7.082}, "cations": {"Be": {"anions_around": 3.526, "median_bond_angstrom": 1.595}, "Hf": {"anions_around": 6.312, "median_bond_angstrom": 2.101}}, "largest_force_left_ev_angstrom": 0.037, "structure_from_learned_potential": {"lattice_angstrom": [[10.99, 0.0, 0.0], [0.0, 10.99, 0.0], [0.0, 0.0, 10.99]], "sites_fractional": [["O", 0.8254, 0.9865, 0.6423], ["Hf", 0.8717, 0.1556, 0.6857], ["O", 0.0685, 0.9343, 0.9453], ["Be", 0.4804, 0.998, 0.5436], ["Hf", 0.4744, 0.0153, 0.8636], ["Be", 0.4466, 0.6816, 0.5365], ["Be", 0.1102, 0.853, 0.6286], ["O", 0.6539, 0.5503, 0.6754], ["O", 0.3484, 0.5855, 0.2119], ["O", 0.5438, 0.1951, 0.8515], ["Be", 0.6961, 0.4872, 0.5525], ["Be", 0.056, 0.1639, 0.1894], ["Hf", 0.8192, 0.9793, 0.0029], ["Be", 0.1125, 0.7234, 0.4062], ["O", 0.8188, 0.5504, 0.0443], ["O", 0.6725, 0.4984, 0.4057], ["Be", 0.3639, 0.3217, 0.3663], ["O", 0.8201, 0.3315, 0.7495], ["Be", 0.3975, 0.8344, 0.7317], ["O", 0.0915, 0.535, 0.1855], ["O", 0.2179, 0.5114, 0.6807], ["Be", 0.3888, 0.1034, 0.2597], ["Be", 0.7994, 0.1606, 0.4043], ["Hf", 0.0978, 0.8557, 0.1171], ["Be", 0.3505, 0.6985, 0.1315], ["Be", 0.791, 0.6254, 0.6539], ["Be", 0.3648, 0.2071, 0.5562], ["Hf", 0.2085, 0.9484, 0.3759], ["O", 0.695, 0.8368, 0.0885], ["O", 0.8697, 0.6408, 0.2976], ["O", 0.4275, 0.9669, 0.6886], ["O", 0.3069, 0.1923, 0.3254], ["Be", 0.9731, 0.4952, 0.4972], ["O", 0.7561, 0.7599, 0.6145], ["O", 0.0387, 0.5128, 0.9331], ["O", 0.9904, 0.709, 0.0513], ["O", 0.3701, 0.5888, 0.4642], ["Be", 0.6163, 0.3648, 0.4207], ["O", 0.6088, 0.9348, 0.5504], ["O", 0.9211, 0.1285, 0.1115], ["O", 0.1456, 0.8151, 0.5014], ["O", 0.9053, 0.8906, 0.1501], ["Be", 0.1366, 0.1281, 0.5882], ["Be", 0.5752, 0.0765, 0.1136], ["Be", 1.0, 0.5444, 0.3007], ["Be", 0.8131, 0.5357, 0.3895], ["O", 0.2424, 0.4046, 0.3185], ["Hf", 0.5226, 0.5952, 0.8016], ["O", 0.8709, 0.0996, 0.8719], ["O", 0.8757, 0.6068, 0.7769], ["O", 0.6399, 0.9478, 0.8077], ["O", 0.3391, 0.9707, 0.2331], ["O", 0.4663, 0.7752, 0.1303], ["O", 0.4937, 0.3743, 0.0564], ["Hf", 0.4071, 0.2999, 0.9243], ["Be", 0.2894, 0.7519, 0.9214], ["O", 0.7012, 0.101, 0.0642], ["Be", 0.1904, 0.2698, 0.2775], ["Be", 0.9357, 0.1935, 0.9658], ["Hf", 0.1492, 0.0628, 0.8377], ["O", 0.8413, 0.5404, 0.5439], ["O", 0.5005, 0.3765, 0.3313], ["O", 0.3421, 0.3362, 0.5125], ["O", 0.0509, 0.1363, 0.6979], ["O", 0.4596, 0.4123, 0.7887], ["O", 0.5187, 0.1401, 0.2206], ["Be", 0.6012, 0.2409, 0.2705], ["O", 0.0602, 0.3841, 0.5282], ["O", 0.6797, 0.1554, 0.6565], ["O", 0.0701, 0.2098, 0.9254], ["O", 0.3471, 0.9541, 0.4891], ["O", 0.0974, 0.0577, 0.4744], ["O", 0.2418, 0.3738, 0.9462], ["Be", 0.9891, 0.1227, 0.4087], ["O", 0.4438, 0.7116, 0.6765], ["O", 0.6717, 0.222, 0.399], ["O", 0.3725, 0.8541, 0.8683], ["Be", 0.9825, 0.3191, 0.4216], ["Be", 0.6798, 0.9979, 0.6607], ["O", 0.4835, 0.1424, 0.5306], ["O", 0.8736, 0.0624, 0.34], ["Be", 0.4209, 0.9084, 0.1384], ["O", 0.3154, 0.1262, 0.8963], ["O", 0.163, 0.7095, 0.8479], ["O", 0.6293, 0.5939, 0.1807], ["O", 0.8458, 0.3077, 0.0002], ["Hf", 0.8626, 0.4525, 0.8862], ["Be", 0.6092, 0.1993, 0.5333], ["Be", 0.7892, 0.2154, 0.1044], ["O", 0.3654, 0.6134, 0.9058], ["Be", 0.9314, 0.0151, 0.2237], ["Be", 0.5774, 0.773, 0.0455], ["Be", 0.6891, 0.8227, 0.8492], ["Be", 0.2275, 0.5109, 0.2283], ["O", 0.5574, 0.7124, 0.4528], ["O", 0.4913, 0.989, 0.0438], ["O", 0.0773, 0.5896, 0.4259], ["Hf", 0.2231, 0.4694, 0.507], ["Be", 0.8582, 0.8535, 0.6377], ["O", 0.1942, 0.9356, 0.7027], ["O", 0.0854, 0.0163, 0.2214], ["Be", 0.0369, 0.5726, 0.0648], ["O", 0.6155, 0.3551, 0.5664], ["O", 0.6029, 0.7216, 0.907], ["Hf", 0.9824, 0.7379, 0.8479], ["Hf", 0.6322, 0.3243, 0.7454], ["O", 0.1604, 0.245, 0.1383], ["Be", 0.3007, 0.9984, 0.6248], ["Hf", 0.5057, 0.5751, 0.3277], ["O", 0.141, 0.7911, 0.2845], ["O", 0.7055, 0.3011, 0.1875], ["Hf", 0.6595, 0.4409, 0.0845], ["Be", 0.6433, 0.8015, 0.5322], ["O", 0.8964, 0.2112, 0.4995], ["O", 0.2679, 0.1399, 0.6299], ["Be", 0.1535, 0.2817, 0.0095], ["Hf", 0.8146, 0.707, 0.1417], ["Hf", 0.2119, 0.5303, 0.8504], ["O", 0.0491, 0.2302, 0.3252], ["O", 0.9192, 0.4373, 0.362], ["O", 0.9866, 0.8142, 0.684], ["O", 0.2477, 0.7657, 0.0604], ["O", 0.8265, 0.8308, 0.8883], ["O", 0.6679, 0.453, 0.8927]]}, "structure_after_r2scan": {"lattice_angstrom": [[11.028, -0.125, 0.059], [-0.125, 10.92, 0.165], [0.059, 0.165, 11.023]], "sites_fractional": [["O", 0.823, 0.9878, 0.6473], ["Hf", 0.872, 0.1576, 0.6881], ["O", 0.0735, 0.9314, 0.9422], ["Be", 0.4823, 0.0019, 0.5447], ["Hf", 0.4784, 0.0127, 0.8663], ["Be", 0.4449, 0.6899, 0.5338], ["Be", 0.1104, 0.8532, 0.6279], ["O", 0.6547, 0.5482, 0.6752], ["O", 0.3415, 0.5837, 0.211], ["O", 0.5452, 0.1961, 0.8509], ["Be", 0.6939, 0.4924, 0.5475], ["Be", 0.0539, 0.164, 0.1896], ["Hf", 0.8141, 0.9792, 0.0067], ["Be", 0.1137, 0.723, 0.4054], ["O", 0.8165, 0.5464, 0.0431], ["O", 0.6708, 0.5089, 0.3985], ["Be", 0.36, 0.3281, 0.3661], ["O", 0.8207, 0.3325, 0.7482], ["Be", 0.4002, 0.8365, 0.7315], ["O", 0.089, 0.5322, 0.1842], ["O", 0.2134, 0.5125, 0.6788], ["Be", 0.3924, 0.1065, 0.2639], ["Be", 0.8004, 0.1545, 0.4079], ["Hf", 0.0997, 0.8574, 0.1168], ["Be", 0.3428, 0.7039, 0.1398], ["Be", 0.7941, 0.6261, 0.6504], ["Be", 0.3658, 0.2095, 0.5557], ["Hf", 0.2094, 0.9502, 0.3772], ["O", 0.6906, 0.8344, 0.0913], ["O", 0.871, 0.639, 0.289], ["O", 0.4305, 0.9724, 0.6897], ["O", 0.3087, 0.1952, 0.324], ["Be", 0.9699, 0.4921, 0.4948], ["O", 0.7608, 0.7606, 0.6033], ["O", 0.0368, 0.5137, 0.9337], ["O", 0.995, 0.7082, 0.0522], ["O", 0.3645, 0.5995, 0.4618], ["Be", 0.6087, 0.3758, 0.414], ["O", 0.6098, 0.9382, 0.5524], ["O", 0.9204, 0.125, 0.1129], ["O", 0.1424, 0.8132, 0.5016], ["O", 0.9062, 0.8886, 0.1494], ["Be", 0.1365, 0.1271, 0.587], ["Be", 0.5738, 0.0777, 0.1132], ["Be", 0.9985, 0.5447, 0.2979], ["Be", 0.8132, 0.5369, 0.3855], ["O", 0.236, 0.4031, 0.321], ["Hf", 0.5205, 0.5979, 0.7999], ["O", 0.8723, 0.0976, 0.8731], ["O", 0.8773, 0.6098, 0.7734], ["O", 0.6429, 0.941, 0.8203], ["O", 0.3388, 0.9749, 0.2361], ["O", 0.4628, 0.7759, 0.1539], ["O", 0.4884, 0.3689, 0.0553], ["Hf", 0.4065, 0.2975, 0.9203], ["Be", 0.2894, 0.7493, 0.9213], ["O", 0.7003, 0.1038, 0.0639], ["Be", 0.1897, 0.2689, 0.2765], ["Be", 0.9424, 0.1891, 0.9634], ["Hf", 0.1547, 0.062, 0.832], ["O", 0.8398, 0.5395, 0.5407], ["O", 0.4916, 0.3967, 0.3335], ["O", 0.3391, 0.339, 0.5125], ["O", 0.0499, 0.1338, 0.6959], ["O", 0.4638, 0.4136, 0.7861], ["O", 0.5256, 0.1362, 0.2262], ["Be", 0.6241, 0.2232, 0.2676], ["O", 0.0567, 0.3806, 0.528], ["O", 0.6793, 0.1564, 0.6558], ["O", 0.0766, 0.2018, 0.9239], ["O", 0.3479, 0.9561, 0.491], ["O", 0.098, 0.0572, 0.4751], ["O", 0.2429, 0.371, 0.9388], ["Be", 0.9885, 0.1186, 0.4096], ["O", 0.4458, 0.716, 0.6739], ["O", 0.6769, 0.2231, 0.3974], ["O", 0.378, 0.8502, 0.8682], ["Be", 0.9816, 0.3166, 0.42], ["Be", 0.6802, 0.9981, 0.6617], ["O", 0.4844, 0.148, 0.5279], ["O", 0.8718, 0.056, 0.3427], ["Be", 0.4216, 0.9105, 0.1467], ["O", 0.318, 0.1229, 0.8941], ["O", 0.1632, 0.7109, 0.8483], ["O", 0.6191, 0.6086, 0.1634], ["O", 0.8603, 0.3027, 0.9947], ["Hf", 0.8613, 0.4523, 0.8857], ["Be", 0.6115, 0.204, 0.5324], ["Be", 0.7943, 0.2178, 0.0977], ["O", 0.3622, 0.6107, 0.9018], ["Be", 0.9306, 0.0111, 0.2255], ["Be", 0.5797, 0.7407, 0.0794], ["Be", 0.6856, 0.8155, 0.8751], ["Be", 0.2217, 0.5079, 0.2276], ["O", 0.5572, 0.7208, 0.4508], ["O", 0.487, 0.9923, 0.0474], ["O", 0.0754, 0.5886, 0.4227], ["Hf", 0.2196, 0.47, 0.5068], ["Be", 0.8582, 0.8561, 0.6356], ["O", 0.1979, 0.9306, 0.7018], ["O", 0.0839, 0.0157, 0.2227], ["Be", 0.0359, 0.5705, 0.0639], ["O", 0.6165, 0.3575, 0.56], ["O", 0.6007, 0.7056, 0.9199], ["Hf", 0.9835, 0.7402, 0.8494], ["Hf", 0.634, 0.3274, 0.7417], ["O", 0.1599, 0.247, 0.1374], ["Be", 0.3031, 0.9985, 0.6252], ["Hf", 0.4978, 0.5891, 0.3251], ["O", 0.1471, 0.7917, 0.2837], ["O", 0.7097, 0.3032, 0.1795], ["Hf", 0.6495, 0.4447, 0.0828], ["Be", 0.646, 0.8057, 0.5292], ["O", 0.8974, 0.2058, 0.4984], ["O", 0.2672, 0.1395, 0.6309], ["Be", 0.1553, 0.2783, 0.0065], ["Hf", 0.8181, 0.7076, 0.1333], ["Hf", 0.2078, 0.5307, 0.8478], ["O", 0.047, 0.2291, 0.3237], ["O", 0.917, 0.4355, 0.3628], ["O", 0.9851, 0.8224, 0.6864], ["O", 0.2497, 0.7694, 0.0595], ["O", 0.8264, 0.8212, 0.9047], ["O", 0.6696, 0.4438, 0.8963]]}, "run_times": ["r²SCAN and HSE06 on the channel's crystal in our DFT code (8 atoms): 8 s on 16 vCPUs (Intel Xeon).", "melt, quench and vibrations of the glass with PET-MAD, 6 runs (124 atoms): 1,548 to 3,564 s each on 4 vCPUs (AMD EPYC, Intel Xeon).", "r²SCAN relaxation of the glass in our DFT code, 6 runs (124 atoms): 141 to 421 s each on 16 vCPUs (AMD EPYC, Intel Xeon).", "levels of the glass in our DFT code, once with HSE06 and twice with dielectric-dependent PBE0, 6 runs (124 atoms): 295 to 444 s each on 16 vCPUs (AMD EPYC).", "melt and quench of the insulator on the channel with PET-MAD, 10 runs (295 atoms): 850 to 1,586 s each on 16 vCPUs (AMD EPYC, Intel Xeon).", "r²SCAN relaxation of the stack in our DFT code, 10 runs (391 atoms): 220 to 431 s each on 16 vCPUs (AMD EPYC, Intel Xeon)."]}